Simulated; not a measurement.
{"formula": "BaGdO3", "space_group": "R-3c", "property": "Raman spectrum", "method": {"name": "harmonic modes at Γ, from force constants by displacements in r²SCAN", "program": "The DFT code, with our own scripts for the modes and their symmetries", "known_error": "In our tests on 8 metals, half of 23 measured Raman lines were met within 2.1%, but three were 13 to 15% off."}, "notes": ["Only a few kinds of bond are examined in naming a mode's motion, so it may also stretch others.", "The lines' areas aren't calculated.", "Scattering by magnons is left out.", "A negative frequency is an imaginary one.", "The k-points can move a metal's low modes far: in our tests a denser mesh raised one by half in one metal, and made a large imaginary one real in another.", "The remaining notes are on the crystal's structure and ground state.", "Without a U, r²SCAN can turn an insulating oxide or halide with moments into a metal.", "r²SCAN can choose the wrong magnetic order in a metal."], "caution": "Some of these results are doubtful; see the notes after them.", "values": {"lines_allowed_by_symmetry": 5, "strongest_line_cm-1": null, "strongest_line_percent_of_area": null, "strongest_line_efficiency_1e-9_per_cm_per_sr": null, "total_efficiency_1e-9_per_cm_per_sr": null, "lines": [{"frequency_cm-1": -31, "symmetry": "Eg", "kinetic_energy_and_motion": "O 81%, Ba 19%"}, {"frequency_cm-1": 119, "symmetry": "Eg", "kinetic_energy_and_motion": "Ba 80%, O 20%"}, {"frequency_cm-1": 197, "symmetry": "A1g", "kinetic_energy_and_motion": "O 100%"}, {"frequency_cm-1": 301, "symmetry": "Eg", "kinetic_energy_and_motion": "O 99%"}, {"frequency_cm-1": 424, "symmetry": "Eg", "kinetic_energy_and_motion": "O 100%; stretches Gd–O"}], "optical_modes_by_where_symmetry_allows_them": {"Raman": "A1g + 4Eg", "infrared": "3A2u + 5Eu", "neither Raman nor infrared": "2A1u + 3A2g"}}, "structure": {"cell": {"a": 6.223, "c": 14.969}, "sites": [["Ba", "6a", 0, 0, 0.25], ["Gd", "6b", 0, 0, 0], ["O", "18e", 0.4358, 0, 0.25]], "relaxed_in": "r²SCAN", "starting_structure": "a calculated one from the Alexandria database"}, "ground_state": {"method": "r²SCAN", "program": "dft", "energy_above_hull_meV_per_atom": 122, "magnetic_order": "ferromagnetic"}, "notes_on_the_results": {"notes": ["In r²SCAN the crystal has no gap, so any laser would be in resonance.", "The lowest frequency is too near zero to tell whether the crystal would distort, since for such a vibration a real one under 49 cm⁻¹ can't be told from an imaginary one.", "Its harmonic spectrum, by frozen waves, has a mode of 33i cm⁻¹ at Γ, so the crystal may distort at 0 K, and all of this is for the undistorted structure. r²SCAN can invent an imaginary mode in a magnetic metal: in our test it gave a stable ferromagnet (hcp Co) a large one, in two programs. In those waves only one wavevector has an imaginary mode, as in that test, so it may well be invented, and the same error may be in the other modes."]}, "run_times": {"this_property": ["r²SCAN finite-difference Γ-point phonons with their ground state (10 atoms, 8×8×8 k-mesh, spin-polarised): 12 min on 16 vCPUs (Intel Xeon)."]}}